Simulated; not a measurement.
{"formula": "CaAcAsH2", "space_group": "Cmcm", "property": "electric field gradients and quadrupole couplings", "method": {"name": "r²SCAN", "program": "dft", "known_error": "In our tests on 74 crystals, 83 quadrupole couplings of various elements lay typically 10% from the measured ones, and within 25% four times in five, though small ones can be far off."}, "notes": ["The gradients are for atoms at rest. Vzz is the tensor's principal value of largest size. A coupling is the size of eQVzz/h, for the isotope's tabulated quadrupole moment Q (Stone, IAEA, INDC(NDS)-0833, 2021).", "We haven't compared a gradient at Ac with measurement, so the known error doesn't cover it.", "Our tests had no ²H.", "The values leave out spin–orbit coupling."], "structure": {"cell": {"a": 4.202, "b": 12.181, "c": 7.647}, "sites": [["Ca", "4a", 0, 0, 0], ["Ac", "4c", 0, 0.2683, 0.25], ["As", "4c", 0, 0.5643, 0.25], ["H", "8f", 0, 0.1839, 0.5686]], "relaxed_in": "r²SCAN", "starting_structure": "a calculated one from the Alexandria database"}, "values": {"sites": {"Ca": {"Vzz_1e21_V_per_m2": 1.97, "asymmetry": 0.15, "isotope": "43Ca", "quadrupole_coupling_size_MHz": 1.95, "highest_NQR_line_MHz": 0.416}, "Ac": {"Vzz_1e21_V_per_m2": -15.3, "asymmetry": 0.08}, "As": {"Vzz_1e21_V_per_m2": 5.71, "asymmetry": 0.64, "Vzz_axis": "along b", "isotope": "75As", "quadrupole_coupling_size_MHz": 42.9, "highest_NQR_line_MHz": 22.9}, "H": {"Vzz_1e21_V_per_m2": -0.077, "asymmetry": 0.07, "isotope": "2H", "quadrupole_coupling_size_MHz": 0.0053, "highest_NQR_line_MHz": 0.0041}}}, "ground_state": {"method": "r²SCAN", "program": "dft", "energy_above_hull_meV_per_atom": 15, "magnetic_order": "none"}, "notes_on_the_results": {"notes": ["By Löwdin's projections, As's p orbital along the axis of Vzz holds 1.30 electrons, and the two across it 1.37 each on average. These counts move charge from anions to cations, so they compare only between sites with like neighbours, and to about 0.03 electron. In our tests an imbalance of under 0.2 electron followed the gradient poorly.", "The remaining notes are on the crystal's structure and ground state.", "At its size, the gap in r²SCAN is typically 20 to 40% too narrow, by our tests, and can be under half the real one."]}, "run_times": {"this_property": ["r²SCAN single point with electric field gradients (10 atoms, 225 k-points): 22 s on 4 vCPUs (Intel Xeon).", "r²SCAN single point (10 atoms, 225 k-points): 24 s on 4 vCPUs (Intel Xeon).", "Together these used 3.1 vCPU-minutes."]}}